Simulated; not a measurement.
{"property": "hyperfine couplings of a paramagnetic defect, as ESR and ENDOR would see them", "host": "polar orthorhombic HfO₂", "formula": "HfO2", "defect": "Al on a site of Hf next to N on a site of O", "symbol": "Al_Hf–N_O", "charge": 3, "spin_S": "1/2", "lies_on": "site 1 of O's 2 kinds (3 Hf at a mean 2.10 Å in the crystal)", "method": "Every coupling is calculated by DFT, and not measured, in the plane-wave PAW program VASP 6.6.1 (a patched build), with the tensors as in Szász, Hornos, Marsman and Gali (Phys. Rev. B 88, 075202). Each is under its method's name: the screened hybrid HSE06; DD-PBE0, an unscreened hybrid with a share of 1/ε∞ = 0.212 of exact exchange (with ε∞ from r²SCAN in our DFT code); the meta-GGA r²SCAN; or the GGA PBEsol. With less exact exchange a trapped carrier tends to spread further. The cell has 144 sites, on r²SCAN's lattice from our DFT code, with the Γ point alone, a cutoff of 400 eV and the PAW files Al_GW, Hf_sv, N and O. The starting structure and the spin came from an earlier search over sites, shapes and spins, in r²SCAN and HSE06 in our DFT code. HSE06 relaxed it at that spin, aiming at forces under 0.05 eV/Å. Each method was then made self-consistent at that one structure and spin, from HSE06's orbitals. The contact term includes VASP's perturbative term for the core's polarisation at N and O, which VASP finds with a GGA's potential in every method. It leaves out the frozen core's polarisation at Al and Hf. No quadrupole coupling is given for Hf, as the field gradient there depends too much on the PAW file or on spin–orbit coupling. The calculation is scalar-relativistic, with no spin–orbit coupling, and so has no g shift and no orbital term. It has no vibrations either. Nuclear spins, moments and abundances are from EasySpin's table, after Stone (IAEA INDC(NDS)-0658 and 0650).", "lab_check": "For nuclei other than transition-metal guests' own, the method passed its check against 73 measured couplings of 45 centres: HSE06's median error in a coupling's size was 7%, with 65 within 30%. DD-PBE0's was 7%, r²SCAN's 10% and PBEsol's 19%. HSE06's median error in 16 measured quadrupole couplings' sizes was 8%, and 58 of 71 centres had the point group of their source's model. Signs weren't checked, and many of the measured values were read from abstracts or from others' tables. Another 8 measured centres have no finished calculation.", "known_error": "In tests in HSE06 on a few centres, the largest coupling of the atom with the most spin changed by up to 7% in a cell twice as large (5 centres, in SiC, AlN, Si₃N₄ and HfO₂), by up to 3% with a higher cutoff and finer grids (9 centres), and by under 1% when relaxed further (10). In the first two of those tests, weaker couplings changed by up to 11% and 6%. All of those were at the Γ point. For five more centres in smaller cells of InGaZnO₄, In₂O₃ and ZnO, three of them at a mean-value point, the higher cutoff and finer grids changed none by over 4%. In narrower gaps the spin reaches further, and the errors are larger: for Se⁺ in Si, in PBEsol, 512 sites on a mesh changed the nearest Si's coupling by about 20%, and a weaker one by over a factor of two. Each PAW file was tested on a few small radicals or free ions, against all-electron X2C in PySCF in the same functional, with the coupling's operator by our own code. Each isotope below has VASP's error in a for the worst test with s-like spin, and for the worst with pure p or d spin, whose a comes from polarisation alone, where there was such a test. Those errors are percentages of the all-electron HSE06 value, and a positive one lies on the side away from zero. With p or d spin, much of r²SCAN's and PBEsol's difference from HSE06 in a is this error in the core's treatment, so b and the atoms' spins compare the functionals more fairly. The field gradients weren't tested in that way. Quadrupole couplings of B, Zn, Ga, Ge and In may be somewhat off. Searching 61 defects again, with three times the random moves, found a lower state at 7 of their 183 stable charges (4%).", "definitions": "Couplings are for H = S·A·I, with the state's whole spin S, and include the sign of the isotope's magnetic moment. The isotropic part a is the contact term. The axial part b is half of the dipolar principal value of largest size, so an axial tensor has a + 2b along its axis and a − b across it. At g = 2, 28.0 MHz splits a line by 1 mT. Vzz is the electric field gradient's principal value of largest size, and η is |Vxx − Vyy|/|Vzz|. In the methods other than HSE06, b and Vzz are from the principal values whose axes lie nearest to HSE06's. An atom's spin is the net spin, in electrons, of all the space that is nearer to it than to any other atom, so a vacancy's is shared among its neighbours. The parts by angular momentum are those within its PAW sphere, which misses much of a diffuse orbital and can take in some of a neighbour's. Places are in Å from the defect's middle. They and the axes are in the Cartesian frame of the primitive cell below. A small v is a vacancy.", "notes": ["The quadrupole coupling of Al may be somewhat too small, through its PAW file.", "In the search for starts this host's cell held electrons even around isovalent Zr, so a weakly held electron may be partly the host's own."], "structure_in_HSE06": {"in_words": "One Al lies 0.99 Å from a 7-fold site of Hf, with 4 O at 1.79 to 1.89 Å, 1 N at 1.95 Å and 2 Hf at 2.89 to 2.91 Å. One N lies 0.99 Å from a 7-fold site of Hf, with 2 O at 1.32 to 1.35 Å and 1 Al at 1.95 Å. A 3-fold site of O is empty, 2.85 Å from the Al and 1.84 Å from the N. Those two atoms are 1.95 Å apart.", "atoms_as_element_x_y_z_spin": ["Al 0.03 -1.50 0.13 0.02", "N 0.65 0.33 0.40 0.58", "O 1.76 0.57 -0.29 0.22", "O 0.80 0.60 1.71 0.12", "O -1.19 -1.59 1.44 0.00", "O 1.27 -1.91 -1.13 0.00", "O -1.37 -1.52 -1.08 0.00", "O 1.35 -1.96 1.41 0.01", "O -1.35 3.19 -1.06 0.00", "Hf -0.09 2.25 -2.51 0.00", "Hf -2.61 2.21 0.29 0.00", "O -0.59 -3.71 -0.41 0.00", "O -3.19 0.49 -0.54 0.00", "O -1.82 1.15 1.92 0.00", "O 1.24 3.08 -1.09 0.00", "O -1.84 1.16 -3.05 0.00", "Hf -2.51 -2.89 0.21 0.00", "Hf -0.16 -2.89 -2.41 0.00", "O 0.72 0.46 -2.99 0.00"]}, "spin_on_all_atoms_by_element": {"HSE06": {"Al": 0.02, "Hf": 0.02, "N": 0.58, "O": 0.38}, "DD-PBE0": {"Al": 0.02, "Hf": 0.02, "N": 0.57, "O": 0.39}, "r²SCAN": {"Al": 0.02, "Hf": 0.02, "N": 0.57, "O": 0.4}, "PBEsol": {"Al": 0.02, "Hf": 0.03, "N": 0.52, "O": 0.43}}, "isotopes": {"¹⁴N": {"I": "1", "γ/2π_MHz/T": 3.078, "Q_barn": 0.02044, "natural_abundance_percent": 99.632, "tests_on_radicals": {"with s-like spin": {"all_electron_a_in_HSE06_MHz": 127, "VASP's_error_percent": {"HSE06": 2, "r²SCAN": 13, "PBEsol": 5}}, "with pure p spin": {"all_electron_a_in_HSE06_MHz": 26.2, "VASP's_error_percent": {"HSE06": 6, "r²SCAN": 67, "PBEsol": 22}}, "VASP's_error_in_b_in_HSE06_percent": 3}}, "²⁷Al": {"I": "5/2", "γ/2π_MHz/T": 11.103, "Q_barn": 0.1466, "natural_abundance_percent": 100.0, "tests_on_radicals": {"with s-like spin": {"all_electron_a_in_HSE06_MHz": 640, "VASP's_error_percent": {"HSE06": -1, "r²SCAN": -5, "PBEsol": 0}}, "with pure p spin": {"all_electron_a_in_HSE06_MHz": -118, "VASP's_error_percent": {"HSE06": 4, "r²SCAN": 11, "PBEsol": -4}}, "VASP's_error_in_b_in_HSE06_percent": 0}}, "¹⁷O": {"I": "5/2", "γ/2π_MHz/T": -5.774, "Q_barn": -0.0256, "natural_abundance_percent": 0.038, "tests_on_radicals": {"with s-like spin": {"all_electron_a_in_HSE06_MHz": -275, "VASP's_error_percent": {"HSE06": 3, "r²SCAN": 15, "PBEsol": 6}}, "with pure p spin": {"all_electron_a_in_HSE06_MHz": -58.8, "VASP's_error_percent": {"HSE06": 5, "r²SCAN": 69, "PBEsol": 19}}, "VASP's_error_in_b_in_HSE06_percent": 2}}, "¹⁷⁷Hf": {"I": "7/2", "γ/2π_MHz/T": 1.728, "Q_barn": 3.37, "natural_abundance_percent": 18.6, "tests_on_radicals": {"with pure d spin": "none", "with s-like spin": {"all_electron_a_in_HSE06_MHz": 511, "VASP's_error_percent": {"HSE06": 10, "r²SCAN": 10, "PBEsol": 12}}, "VASP's_error_in_b_in_HSE06_percent": -7}}}, "about_the_shells": "No symmetry was imposed on the runs. The approximate point group has those of the crystal's operations that keep the nearby atoms within 0.07 Å (0.2 Å in a flexible network, if its bonds match), and the main spins and their couplings within 15%, in HSE06 or on a mesh if one was run. Spins and tensors are averaged over it, since the supercell and its k-point often have less symmetry than the defect. Where they split like nuclei by more than that, the group found is too low. A shell is the nuclei of one element that lie about as far from the defect's middle and whose principal values match within about 5% of the largest, by symmetry or by chance. Its values are their mean, and its place, neighbours and axis are those of one of them. Only the defect's own atoms, those with the most spin and the most strongly coupled are given, and none that lies nearly as close to the defect's image in the next cell. The values are for one frozen structure, whose spin can be gathered on fewer atoms than ESR finds. A real centre that hops or tunnels between like distortions shows their average, and one on another of the host's sites may differ.", "approximate_point_group": "C1", "shells": [{"nucleus": "¹⁴N", "count": 1, "role": "the defect's own and the one with the most spin in HSE06", "place_Å": "0.65 0.33 0.40", "neighbours": "2 O at 1.32 to 1.35 Å and 1 Al at 1.95 Å", "spin_on_each_atom": {"HSE06": 0.582, "DD-PBE0": 0.575, "r²SCAN": 0.566, "PBEsol": 0.522}, "spin_in_its_sphere_in_HSE06": {"s": 0.022, "p": 0.415}, "isotropic_a_MHz": {"HSE06": 44.1, "DD-PBE0": 41.3, "r²SCAN": 55.2, "PBEsol": 27.2}, "core's_part_of_a_in_HSE06_MHz": -34.6, "axial_b_MHz": {"HSE06": 35.5, "DD-PBE0": 35.0, "r²SCAN": 35.3, "PBEsol": 30.9}, "principal_values_in_HSE06_MHz": [115, 9.29, 7.97], "axis_of_b_in_HSE06": "-0.44 0.87 -0.21", "quadrupole_coupling_eQVzz/h_MHz": {"HSE06": 4.8, "DD-PBE0": 4.81, "r²SCAN": 4.87, "PBEsol": 4.75}, "η_in_HSE06": 0.48}, {"nucleus": "²⁷Al", "count": 1, "role": "the defect's own", "place_Å": "0.03 -1.50 0.13", "from_the_nearest_atom_with_the_most_spin_Å": 1.95, "neighbours": "4 O at 1.79 to 1.89 Å, 1 N at 1.95 Å and 2 Hf at 2.89 to 2.91 Å", "spin_on_each_atom": {"HSE06": 0.017, "DD-PBE0": 0.017, "r²SCAN": 0.016, "PBEsol": 0.018}, "spin_in_its_sphere_in_HSE06": {"s": 0.004, "p": 0.008, "d": 0.005}, "isotropic_a_MHz": {"HSE06": 31.8, "DD-PBE0": 32.8, "r²SCAN": 30.0, "PBEsol": 37.9}, "axial_b_MHz": {"HSE06": 5.24, "DD-PBE0": 5.25, "r²SCAN": 4.95, "PBEsol": 5.16}, "principal_values_in_HSE06_MHz": [42.3, 26.9, 26.3], "axis_of_b_in_HSE06": "0.44 0.88 0.17", "quadrupole_coupling_eQVzz/h_MHz": {"HSE06": 13.1, "DD-PBE0": 13.0, "r²SCAN": 12.6, "PBEsol": 12.5}, "η_in_HSE06": 0.7}, {"nucleus": "¹⁷O", "count": 1, "place_Å": "1.76 0.57 -0.29", "from_the_nearest_atom_with_the_most_spin_Å": 1.32, "neighbours": "1 N at 1.32 Å and 2 Hf at 2.16 to 2.52 Å", "spin_on_each_atom": {"HSE06": 0.225, "DD-PBE0": 0.227, "r²SCAN": 0.225, "PBEsol": 0.233}, "spin_in_its_sphere_in_HSE06": {"s": 0.004, "p": 0.18}, "isotropic_a_MHz": {"HSE06": -23.6, "DD-PBE0": -21.4, "r²SCAN": -33.4, "PBEsol": -10.1}, "core's_part_of_a_in_HSE06_MHz": 32.7, "axial_b_MHz": {"HSE06": -41.2, "DD-PBE0": -41.1, "r²SCAN": -40.6, "PBEsol": -39.8}, "principal_values_in_HSE06_MHz": [-106, 18.6, 16.4], "axis_of_b_in_HSE06": "-0.48 0.83 -0.30", "quadrupole_coupling_eQVzz/h_MHz": {"HSE06": -11.6, "DD-PBE0": -11.5, "r²SCAN": -11.5, "PBEsol": -10.7}, "η_in_HSE06": 0.33}, {"nucleus": "¹⁷O", "count": 1, "place_Å": "0.80 0.60 1.71", "from_the_nearest_atom_with_the_most_spin_Å": 1.35, "neighbours": "1 N at 1.35 Å and 2 Hf at 2.21 to 2.29 Å", "spin_on_each_atom": {"HSE06": 0.117, "DD-PBE0": 0.119, "r²SCAN": 0.122, "PBEsol": 0.13}, "spin_in_its_sphere_in_HSE06": {"s": 0.002, "p": 0.085}, "isotropic_a_MHz": {"HSE06": -12.5, "DD-PBE0": -11.6, "r²SCAN": -20.3, "PBEsol": -6.41}, "core's_part_of_a_in_HSE06_MHz": 15.7, "axial_b_MHz": {"HSE06": -22.0, "DD-PBE0": -22.1, "r²SCAN": -22.5, "PBEsol": -22.1}, "principal_values_in_HSE06_MHz": [-56.5, 10.4, 8.47], "axis_of_b_in_HSE06": "-0.32 0.89 -0.33", "quadrupole_coupling_eQVzz/h_MHz": {"HSE06": -13.1, "DD-PBE0": -13.1, "r²SCAN": -12.9, "PBEsol": -12.1}, "η_in_HSE06": 0.54}, {"nucleus": "¹⁷⁷Hf", "count": 1, "place_Å": "2.51 -0.57 2.69", "from_the_nearest_atom_with_the_most_spin_Å": 3.08, "neighbours": "7 O at 2.06 to 2.29 Å", "spin_on_each_atom": {"HSE06": 0.01, "DD-PBE0": 0.01, "r²SCAN": 0.011, "PBEsol": 0.012}, "spin_in_its_sphere_in_HSE06": {"p": 0.002, "d": 0.006}, "isotropic_a_MHz": {"HSE06": 20.4, "DD-PBE0": 20.7, "r²SCAN": 21.6, "PBEsol": 22.9}, "axial_b_MHz": {"HSE06": 2.83, "DD-PBE0": 2.89, "r²SCAN": 2.92, "PBEsol": 3.31}, "principal_values_in_HSE06_MHz": [26.1, 17.7, 17.5], "axis_of_b_in_HSE06": "0.76 -0.50 0.43"}, {"nucleus": "¹⁷⁷Hf", "count": 1, "place_Å": "-0.21 2.27 2.74", "from_the_nearest_atom_with_the_most_spin_Å": 3.17, "neighbours": "7 O at 2.09 to 2.25 Å", "spin_on_each_atom": {"HSE06": 0.004, "DD-PBE0": 0.005, "r²SCAN": 0.005, "PBEsol": 0.006}, "spin_in_its_sphere_in_HSE06": {"p": 0.001, "d": 0.004}, "isotropic_a_MHz": {"HSE06": 12.6, "DD-PBE0": 13.0, "r²SCAN": 13.9, "PBEsol": 15.3}, "axial_b_MHz": {"HSE06": 1.3, "DD-PBE0": 1.34, "r²SCAN": 1.31, "PBEsol": 1.57}, "principal_values_in_HSE06_MHz": [15.2, 11.4, 11.2], "axis_of_b_in_HSE06": "-0.48 0.73 0.48"}, {"nucleus": "¹⁷⁷Hf", "count": 1, "place_Å": "2.91 2.32 0.25", "from_the_nearest_atom_with_the_most_spin_Å": 3.01, "neighbours": "7 O at 2.08 to 2.28 Å", "spin_on_each_atom": {"HSE06": 0.002, "DD-PBE0": 0.002, "r²SCAN": 0.002, "PBEsol": 0.004}, "spin_in_its_sphere_in_HSE06": {"d": 0.001}, "isotropic_a_MHz": {"HSE06": 5.81, "DD-PBE0": 6.15, "r²SCAN": 6.17, "PBEsol": 7.7}, "axial_b_MHz": {"HSE06": 0.89, "DD-PBE0": 0.93, "r²SCAN": 0.94, "PBEsol": 1.12}, "principal_values_in_HSE06_MHz": [7.6, 5.04, 4.79], "axis_of_b_in_HSE06": "0.59 0.63 0.50"}, {"nucleus": "¹⁷O", "count": 1, "place_Å": "1.35 -1.96 1.41", "from_the_nearest_atom_with_the_most_spin_Å": 2.59, "neighbours": "1 Al at 1.89 Å and 3 Hf at 2.15 to 2.26 Å", "spin_on_each_atom": {"HSE06": 0.011, "DD-PBE0": 0.011, "r²SCAN": 0.012, "PBEsol": 0.013}, "spin_in_its_sphere_in_HSE06": {"p": 0.008}, "isotropic_a_MHz": {"HSE06": -0.6, "DD-PBE0": -0.53, "r²SCAN": -1.2, "PBEsol": -0.09}, "core's_part_of_a_in_HSE06_MHz": 1.38, "axial_b_MHz": {"HSE06": -2.1, "DD-PBE0": -2.1, "r²SCAN": -2.31, "PBEsol": -2.23}, "principal_values_in_HSE06_MHz": [-4.79, 1.61, 1.39], "axis_of_b_in_HSE06": "0.34 -0.66 0.67", "quadrupole_coupling_eQVzz/h_MHz": {"HSE06": -1.99, "DD-PBE0": -1.98, "r²SCAN": -1.95, "PBEsol": -1.88}, "η_in_HSE06": 0.55}], "agreement_between_methods": {"about": "Each is against HSE06. The overlap is 1 − Σ|s − s′|/Σ(|s| + |s′|) over all atoms, and is 1 where their spins are the same. The counts and the mean are over the shells above that have a principal value of 5 MHz or more in HSE06, and the mean is of the changes' sizes, in the principal value whose axis lies nearest to that of HSE06's largest. DD-PBE0 has nearly HSE06's share of exact exchange in this host, so their agreement is little test.", "DD-PBE0": {"overlap_of_the_atoms'_spins": 0.99, "shells_with_the_same_sign_of_a": "7 of 7", "same_strongest_shell": true, "mean_change_in_the_largest_principal_value_percent": 3}, "r²SCAN": {"overlap_of_the_atoms'_spins": 0.98, "shells_with_the_same_sign_of_a": "7 of 7", "same_strongest_shell": true, "mean_change_in_the_largest_principal_value_percent": 8}, "PBEsol": {"overlap_of_the_atoms'_spins": 0.94, "shells_with_the_same_sign_of_a": "7 of 7", "same_strongest_shell": false, "mean_change_in_the_largest_principal_value_percent": 18}}, "host_crystal": {"space_group": "Pca2_1", "primitive_cell_Å": ["0.0000 5.0301 0.0000", "0.0000 0.0000 5.0588", "5.2461 0.0000 0.0000"], "supercell_matrix": [[-2, 1, -1], [1, -2, -1], [-1, -2, 1]], "nearest_image_Å": 12.4}, "run_times": ["a rough start in PBEsol or PBEsol+U, an HSE06 relaxation, and the couplings in HSE06 and then in the three other methods, in VASP (144 atoms): 5,666 s on 16 vCPUs (AMD EPYC)."]}